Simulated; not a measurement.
{"material": "amorphous SiO₂/largely crystalline HfO₂ with an oxide layer of 75% W and 25% Ge", "family": "dipole layers between amorphous silica and largely crystalline hafnia", "design": {"dopant": "W", "codopant": "Ge", "share": 25}, "added_cations_1e14_per_cm2": {"Ge": 1.81, "W": 5.44}, "method": "Learned potentials made this structure. NEP89 quenched the two films, and PET-MAD relaxed them, and then, with every mass set to 25 u, melted the middle of the stack at 5000 K, held it at 3200 K for 4.5 ps, cooled it to 1400 K in 9 ps and then to 100 K, and relaxed it. r²SCAN at 500 eV (PAW, Γ point, dipole correction) then relaxed it for up to 12 steps, towards 0.12 eV/Å. Atoms tagged 0 stayed where the potentials put them, and those tagged 2 moved as one body. The undoped stacks' and crystalline oxides' values were calculated beforehand in the DFT code, with the same PAW files. A threshold shift is the vacuum step of a blank, which is the same stack with a layer of HfO₂, less this stack's.", "check_against_measurements": "This method missed its check: for six elements, differences between mean shifts were 0.32 V off, where 0.25 was allowed and predicting no change gives 0.44. That supports a large change's direction, and not its size. The other quantities are unchecked. No measured shift was compared for Ge. No measured shift was compared for W.", "limits": "There is no silicon channel, gate metal or fixed charge, and the layer was put at the interface by hand. The potentials have no explicit long-range electrostatics. PET-MAD's energies favour large dipoles more than r²SCAN's do, so it probably exaggerates differences between layers. The slab's free faces can set its gap. The melt's height is fixed by an assumed volume for each oxide, which the added thickness mostly repeats.", "note": "This is one small glass. Its step scatters from glass to glass by 0.6 to 1.2 V, depending on the layer, so only the mean of many is a prediction. A state's shares are as the DFT code divides it among the atoms, and another division would give other shares.", "zero_of_the_shifts": "The blank only adds HfO₂ to HfO₂, which should shift nothing, yet its vacuum step lies 0.26 ± 0.05 V from that of the stack with no layer, for an unknown cause. So the zero of these shifts is unsure by about that much, and those from the blank were mostly more negative than the measured ones.", "threshold_shift_of_all_cells_V": {"mean": -0.291, "standard_error": 0.09, "cells": 120, "mean_from_the_stack_with_no_layer": -0.028}, "r2SCAN": {"vacuum_step_hafnia_less_silica_eV": -1.774, "slab_gap_eV": 2.875, "highest_filled_state_shares": {"O": 0.95, "Si": 0.0, "Hf": 0.01, "W": 0.02, "Ge": 0.02}, "lowest_empty_state_shares": {"O": 0.38, "Si": 0.0, "Hf": 0.04, "W": 0.57, "Ge": 0.0}, "threshold_shift_V": 0.629, "largest_force_left_eV_per_angstrom": 0.08, "dopants": {"Ge": {"effective_coordination_number": 4.91, "oxygen_bond_angstrom": 1.837, "share_of_its_oxygens_on_Si": 0.33, "share_of_its_oxygens_on_Hf": 0.22}, "W": {"effective_coordination_number": 4.4, "oxygen_bond_angstrom": 1.826, "share_of_its_oxygens_on_Si": 0.19, "share_of_its_oxygens_on_Hf": 0.63}}, "Si_O_Si_bridges": 42, "oxygens_on_one_Si": 12, "O_O_bonds": 0}, "structure_from_the_learned_potentials": {"cell_angstrom": [10.5, 10.5, 30.0], "elements": "O O O O O O O O O Si O O Si Si O Si Si Si O O O O O O O Si O O O O O Si O O O O O O O O O O Si Si Si O Si O O O Si O O O Si Si O O Si Si Si O Si O Si Si O O Si O Si Si O Hf O O Hf Hf Hf O O Hf Hf O O O O Hf O O O O Hf Hf Hf Hf Hf O O O O Hf Hf O O O Hf O Hf O O O Hf Hf O O Hf O O Hf O Hf O O O Hf Hf O O O O O O Hf O O O O O O O O O O O O O O W O W W W O O O O Ge O O O Ge O O O O O O O O O W W O", "tags": "011011101101010001010010001001110010000111001101111111010001000001001111211122121221111211221111112221122222122211212222221212211111221222121111111111111111111111111111111111", "positions_angstrom": [[2.528, 2.356, 7.664], [0.84, 6.725, 10.538], [9.002, 2.666, 11.46], [9.384, 2.866, 5.391], [2.394, 2.991, 12.205], [0.386, 4.651, 12.063], [1.933, 7.697, 15.482], [5.701, 1.542, 8.049], [4.038, 2.341, 10.12], [1.721, 7.886, 9.847], [9.777, 0.232, 5.66], [0.977, 9.324, 9.75], [1.121, 2.605, 8.438], [10.25, 1.665, 11.099], [4.651, 5.591, 5.121], [5.046, 5.304, 8.275], [5.757, 1.38, 6.436], [9.907, 9.654, 9.629], [10.267, 6.33, 7.476], [6.868, 3.216, 12.864], [6.161, 8.542, 7.778], [0.676, 4.146, 8.281], [4.99, 9.297, 9.949], [8.3, 8.687, 6.109], [2.06, 7.514, 8.262], [2.782, 2.344, 6.045], [3.062, 0.346, 11.324], [6.246, 7.569, 5.335], [6.214, 5.723, 7.243], [7.505, 8.632, 12.495], [2.934, 8.202, 10.901], [10.166, 5.737, 11.107], [2.756, 3.814, 5.357], [6.211, 10.37, 5.962], [7.366, 0.675, 12.437], [10.495, 1.789, 7.596], [9.468, 9.701, 8.115], [2.093, 6.323, 5.952], [4.251, 1.66, 5.823], [9.474, 0.537, 10.261], [0.912, 2.204, 10.031], [4.855, 9.46, 12.546], [6.706, 8.83, 6.282], [8.045, 3.649, 5.977], [3.904, 9.476, 11.152], [4.703, 1.844, 12.647], [3.29, 5.213, 5.94], [9.149, 8.502, 10.403], [0.189, 1.046, 12.531], [4.761, 6.679, 9.109], [3.482, 1.931, 11.599], [6.667, 2.082, 10.39], [5.94, 9.46, 17.199], [6.865, 7.444, 10.254], [1.117, 7.121, 6.99], [7.476, 2.21, 11.771], [1.428, 1.684, 5.396], [7.371, 4.934, 5.149], [9.78, 4.975, 8.242], [1.451, 3.999, 13.133], [6.162, 5.963, 5.638], [6.855, 2.518, 6.0], [9.676, 9.382, 6.544], [8.59, 4.231, 7.417], [10.389, 1.69, 5.964], [5.716, 7.998, 9.246], [3.717, 4.89, 7.47], [0.492, 8.458, 6.299], [8.079, 7.734, 11.291], [9.379, 5.17, 9.786], [5.478, 2.47, 9.381], [3.488, 6.294, 17.976], [3.565, 9.118, 24.879], [5.401, 6.705, 20.613], [3.336, 5.388, 16.617], [2.172, 6.242, 18.877], [1.816, 2.717, 24.449], [1.817, 7.966, 24.446], [8.673, 1.395, 20.756], [7.068, 6.677, 24.815], [3.576, 6.032, 21.209], [3.565, 5.302, 23.348], [5.316, 7.965, 24.447], [2.016, 5.313, 13.947], [7.013, 5.591, 21.229], [3.762, 7.861, 17.469], [5.362, 0.62, 19.09], [0.07, 0.052, 23.348], [7.013, 0.166, 21.162], [8.084, 4.014, 17.102], [0.064, 3.868, 24.872], [5.315, 9.432, 23.059], [2.056, 1.96, 20.832], [5.422, 1.807, 20.777], [6.956, 9.519, 19.037], [10.441, 1.272, 14.508], [6.181, 4.755, 17.087], [4.514, 6.94, 14.783], [0.067, 6.678, 24.815], [3.567, 1.428, 24.821], [1.817, 4.181, 23.057], [5.218, 1.101, 16.807], [3.571, 9.907, 19.335], [8.818, 9.436, 23.055], [1.818, 1.455, 22.867], [8.819, 6.707, 22.861], [8.816, 2.715, 24.442], [0.067, 9.119, 24.873], [8.766, 6.603, 20.693], [7.063, 3.866, 24.868], [5.313, 1.453, 22.861], [7.067, 1.426, 24.812], [0.304, 9.686, 19.523], [1.75, 6.852, 20.704], [5.316, 6.704, 22.863], [1.225, 9.249, 17.653], [5.314, 2.716, 24.442], [8.816, 4.184, 23.054], [8.822, 1.456, 22.859], [0.066, 5.301, 23.347], [1.819, 6.703, 22.864], [7.066, 0.05, 23.346], [0.041, 0.253, 21.251], [3.566, 3.869, 24.875], [10.308, 7.894, 20.362], [7.065, 5.301, 23.347], [3.566, 0.051, 23.352], [5.027, 8.575, 19.916], [7.151, 2.714, 20.67], [2.174, 8.716, 20.207], [7.352, 7.797, 20.014], [3.756, 2.915, 20.726], [1.819, 9.43, 23.055], [8.818, 7.968, 24.443], [3.611, 0.39, 21.176], [3.566, 6.676, 24.819], [0.066, 1.427, 24.818], [5.314, 4.182, 23.052], [9.1, 9.87, 15.152], [7.067, 9.117, 24.872], [1.786, 0.68, 19.37], [0.76, 3.037, 14.238], [0.166, 5.424, 21.191], [1.422, 3.599, 19.266], [4.035, 9.352, 15.395], [1.485, 0.018, 15.126], [4.891, 5.8, 18.74], [7.404, 1.124, 17.281], [5.285, 3.21, 13.954], [8.565, 2.176, 14.979], [8.641, 2.305, 16.769], [10.284, 3.906, 19.788], [6.404, 9.913, 13.386], [10.326, 1.698, 16.709], [9.221, 5.31, 19.201], [4.307, 4.452, 13.337], [8.849, 10.408, 19.353], [2.955, 6.248, 15.065], [6.125, 0.509, 14.766], [4.411, 2.254, 15.27], [8.441, 8.647, 17.675], [5.202, 8.061, 16.127], [9.294, 2.583, 18.974], [8.932, 6.481, 11.881], [6.155, 4.26, 15.225], [6.65, 8.566, 14.791], [5.61, 4.057, 9.093], [5.434, 2.973, 17.573], [6.453, 6.863, 16.682], [3.422, 0.16, 17.38], [9.247, 7.12, 15.465], [2.342, 9.376, 16.19], [8.283, 8.445, 15.9], [10.41, 2.823, 21.253]]}, "structure_after_r2SCAN": {"cell_angstrom": [10.5, 10.5, 30.0], "elements": "O O O O O O O O O Si O O Si Si O Si Si Si O O O O O O O Si O O O O O Si O O O O O O O O O O Si Si Si O Si O O O Si O O O Si Si O O Si Si Si O Si O Si Si O O Si O Si Si O Hf O O Hf Hf Hf O O Hf Hf O O O O Hf O O O O Hf Hf Hf Hf Hf O O O O Hf Hf O O O Hf O Hf O O O Hf Hf O O Hf O O Hf O Hf O O O Hf Hf O O O O O O Hf O O O O O O O O O O O O O O W O W W W O O O O Ge O O O Ge O O O O O O O O O W W O", "tags": "011011101101010001010010001001110010000111001101111111010001000001001111211122121221111211221111112221122222122211212222221212211111221222121111111111111111111111111111111111", "positions_angstrom": [[2.528, 2.356, 7.664], [0.911, 6.687, 10.554], [9.136, 2.639, 11.39], [9.384, 2.866, 5.391], [2.502, 3.005, 12.116], [0.429, 4.604, 12.028], [2.3, 7.634, 15.201], [5.701, 1.542, 8.049], [4.115, 2.304, 10.092], [1.762, 7.866, 9.855], [9.777, 0.232, 5.66], [1.015, 9.306, 9.768], [1.121, 2.605, 8.438], [10.327, 1.582, 11.038], [4.651, 5.591, 5.121], [5.046, 5.304, 8.275], [5.757, 1.38, 6.436], [9.942, 9.588, 9.608], [10.267, 6.33, 7.476], [6.983, 3.262, 12.72], [6.161, 8.542, 7.778], [0.676, 4.146, 8.281], [5.028, 9.283, 9.912], [8.3, 8.687, 6.109], [2.06, 7.514, 8.262], [2.782, 2.344, 6.045], [3.14, 0.333, 11.332], [6.246, 7.569, 5.335], [6.214, 5.723, 7.243], [7.634, 8.712, 12.296], [2.982, 8.197, 10.905], [10.216, 5.714, 11.103], [2.756, 3.814, 5.357], [6.211, 10.37, 5.962], [7.486, 0.71, 12.322], [10.495, 1.789, 7.596], [9.468, 9.701, 8.115], [2.093, 6.323, 5.952], [4.251, 1.66, 5.823], [9.486, 0.441, 10.29], [0.971, 2.138, 9.995], [4.989, 9.462, 12.469], [6.706, 8.83, 6.282], [8.045, 3.649, 5.977], [3.969, 9.464, 11.126], [4.808, 1.872, 12.599], [3.29, 5.213, 5.94], [9.209, 8.336, 10.232], [0.353, 0.953, 12.421], [4.742, 6.676, 9.102], [3.569, 1.913, 11.565], [6.784, 2.11, 10.295], [6.298, 9.447, 16.951], [6.879, 7.367, 10.212], [1.117, 7.121, 6.99], [7.6, 2.231, 11.662], [1.428, 1.684, 5.396], [7.371, 4.934, 5.149], [9.78, 4.975, 8.242], [1.538, 3.968, 13.057], [6.162, 5.963, 5.638], [6.855, 2.518, 6.0], [9.676, 9.382, 6.544], [8.59, 4.231, 7.417], [10.389, 1.69, 5.964], [5.731, 7.969, 9.229], [3.717, 4.89, 7.47], [0.492, 8.458, 6.299], [8.136, 7.665, 11.187], [9.397, 5.173, 9.788], [5.537, 2.484, 9.355], [3.843, 6.265, 17.674], [3.947, 9.23, 24.522], [5.779, 6.781, 20.292], [3.663, 5.329, 16.353], [2.532, 6.276, 18.579], [2.198, 2.829, 24.091], [2.198, 8.078, 24.089], [9.046, 1.503, 20.413], [7.449, 6.789, 24.458], [3.955, 6.104, 20.878], [3.947, 5.414, 22.991], [5.698, 8.077, 24.09], [2.131, 5.298, 13.815], [7.402, 5.664, 20.874], [4.134, 7.823, 17.167], [5.682, 0.668, 18.787], [0.451, 0.164, 22.991], [7.385, 0.264, 20.803], [8.469, 4.018, 16.824], [0.445, 3.98, 24.515], [5.696, 9.544, 22.702], [2.393, 2.016, 20.465], [5.76, 1.925, 20.417], [7.334, 9.613, 18.754], [10.684, 1.133, 14.375], [6.586, 4.757, 16.891], [4.876, 6.865, 14.561], [0.448, 6.79, 24.458], [3.949, 1.54, 24.464], [2.198, 4.293, 22.7], [5.56, 1.115, 16.612], [3.922, 9.944, 19.037], [9.2, 9.548, 22.698], [2.2, 1.567, 22.51], [9.201, 6.819, 22.504], [9.198, 2.827, 24.084], [0.449, 9.232, 24.516], [9.139, 6.702, 20.335], [7.445, 3.978, 24.511], [5.694, 1.565, 22.504], [7.449, 1.538, 24.455], [0.666, 9.751, 19.176], [2.118, 6.932, 20.378], [5.698, 6.816, 22.506], [1.61, 9.193, 17.382], [5.696, 2.828, 24.085], [9.197, 4.297, 22.696], [9.203, 1.568, 22.502], [0.447, 5.413, 22.989], [2.2, 6.815, 22.506], [7.448, 0.162, 22.989], [0.451, 0.373, 20.9], [3.948, 3.981, 24.517], [10.684, 7.974, 20.044], [7.447, 5.414, 22.989], [3.948, 0.163, 22.995], [5.376, 8.63, 19.616], [7.506, 2.799, 20.352], [2.537, 8.789, 19.93], [7.701, 7.903, 19.76], [4.083, 3.006, 20.359], [2.201, 9.542, 22.698], [9.199, 8.08, 24.086], [3.969, 0.489, 20.842], [3.948, 6.788, 24.461], [0.448, 1.539, 24.461], [5.695, 4.295, 22.695], [9.355, 9.802, 14.955], [7.448, 9.23, 24.515], [2.155, 0.739, 19.007], [0.917, 2.959, 14.156], [0.542, 5.498, 20.831], [1.763, 3.664, 18.792], [4.38, 9.288, 15.096], [1.806, -0.066, 14.854], [5.267, 5.819, 18.43], [7.727, 1.088, 17.16], [5.441, 3.254, 13.849], [8.806, 2.079, 14.807], [8.946, 2.268, 16.577], [10.678, 4.015, 19.415], [6.563, 9.934, 13.258], [10.601, 1.583, 16.536], [9.607, 5.413, 18.829], [4.43, 4.529, 13.336], [9.243, 10.492, 19.052], [3.306, 6.147, 14.781], [6.348, 0.554, 14.649], [4.636, 2.326, 15.203], [8.838, 8.622, 17.493], [5.548, 8.037, 15.866], [9.642, 2.671, 18.682], [8.982, 6.463, 11.883], [6.431, 4.275, 15.048], [6.932, 8.576, 14.583], [5.627, 4.074, 9.098], [5.861, 3.003, 17.412], [6.896, 6.915, 16.413], [3.783, 0.11, 17.069], [9.56, 7.062, 15.283], [2.705, 9.302, 15.897], [8.565, 8.354, 15.737], [10.829, 2.942, 20.894]]}, "run_times": ["melt and quench of 2 cells with the learned potential PET-MAD, 64 runs (174 atoms): 2,269 to 6,109 s each on 4 vCPUs (AMD EPYC, Intel Xeon).", "r²SCAN relaxation, 127 runs (174 atoms): 127 to 1,361 s each on 16 vCPUs (AMD EPYC, Intel Xeon).", "HSE06 single point, 4 runs (174 atoms): 421 to 807 s each on 16 vCPUs (AMD EPYC, Intel Xeon)."]}